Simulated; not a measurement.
{"formula": "Rb2YbI4", "space_group": "I4/mmm", "property": "band gap", "method": {"name": "HSE06, without phonons or spin–orbit coupling, but for the values that name the coupling", "program": "dft", "known_error": "In our tests on two compounds of divalent ytterbium, HSE06's gap without spin–orbit coupling was 0.3 and 0.85 eV narrower than the measured one."}, "notes": ["The change that spin–orbit coupling makes to the gap is from HSE06 made self-consistent with it.", "HSE06 puts ytterbium's filled 4f levels too high, so a gap that starts from them is too narrow, and far too narrow with the coupling.", "The remaining notes are on the crystal's structure and ground state.", "r²SCAN binds trivalent Yb too weakly, by about 0.6 eV for each Yb atom beyond its usual error, and divalent YbCl₂ by 0.4, in our tests against measurement.", "r²SCAN puts ytterbium's filled 4f states too high, so the real gap may be much wider than r²SCAN's."], "structure": {"cell": {"a": 6.011, "c": 18.299}, "sites": [["Rb", "4e", 0, 0, 0.3632], ["Yb", "2a", 0, 0, 0], ["I", "4c", 0, 0.5, 0], ["I", "4e", 0, 0, 0.1685]], "relaxed_in": "r²SCAN+rVV10", "starting_structure": "a calculated one from the Alexandria database"}, "values": {"band_gap_eV": 3.12, "gap_type": "direct", "valence_top_at": "Γ", "conduction_bottom_at": "Γ", "least_direct_gap_eV": 3.12, "band_gap_with_spin_orbit_eV": 2.51, "least_direct_gap_with_spin_orbit_eV": 2.51}, "ground_state": {"method": "r²SCAN+rVV10", "program": "dft", "energy_above_hull_meV_per_atom": 59, "band_gap_eV": 0.99, "band_gap_with_spin_orbit_eV": 0.44, "magnetic_order": "none"}, "run_times": {"this_property": ["HSE06 single point with band energies (7 atoms, 75 k-points, bands at 4 k-points): 1.9 min on 16 vCPUs (Intel Xeon).", "HSE06 single point (7 atoms, 16 k-points): 23 s on 16 vCPUs (Intel Xeon).", "HSE06+SOC single point (7 atoms, 16 k-points): 2.5 min on 16 vCPUs (Intel Xeon).", "Together these used 76 vCPU-minutes."]}}